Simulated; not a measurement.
{"formula": "NiPt3Si4", "space_group": "P2_1/m", "property": "lattice thermal conductivity", "of": {"temperature_K": 600}, "method": {"name": "the phonons' Boltzmann equation with three-phonon, four-phonon and isotope scattering but none by electrons, and wave-like tunnelling between branches, on forces from r²SCAN", "program": "The DFT code, phono3py 4.13 and FourPhonon 1.3, with our own scripts for the force constants", "known_error": "In our test on six metals, against the lattice's part in published calculations that have the electrons' scattering, three came within 15% and three were about 2 to 4 times too high, and four carbides and nitrides that we checked for their high values were 4 to 9 times too high."}, "notes": ["The conductivity is the ordered model's. Scattering by disorder is left out, so the disordered alloy's may be several times lower, above all where it mixes unlike masses.", "The conductivity is a mean over directions, for the perfect lattice as it is at 0 K, whether or not that survives to this temperature.", "The force constants were fitted to the forces in 86 randomly displaced supercells, without the long-range forces of Born charges, which need a gap.", "In r²SCAN the crystal has no gap, or one of under 0.1 eV. Heat that electrons carry, which is most of a good metal's, is left out, and so is their scattering of phonons. In our test, InAs, InSb and black phosphorus, whose calculated gaps are under 0.1 eV, came within 13% of their measured conductivities. Cu, TiC and θ-TaN came within 15% of the lattice's part in published calculations that have that scattering, but W was 4 times as high. Al was about 2 to 3.5 times as high as published even without it. TiN, HfN, TaC and NbC, which were checked for their high values, were 4 to 9 times as high as published lattice parts.", "The strongest bonds set the cubic forces' share, which says little of a loosely held atom.", "The carriers' medians are weighted by the heat that each mode carries, and that of the free path needn't be the product of the other two. These medians follow whichever modes still carry the heat, so more scattering can raise them.", "Branches are counted from the lowest at each wavevector.", "The phonons' mesh has 585 wavevectors, and a listed mode's share of the heat is that of all its equivalent wavevectors together. The modes nearest Γ also stand for the longer waves that the mesh misses, so their shares, and those of the lowest frequencies, depend on the mesh.", "Tunnelling between branches is in the conductivity, and is left out of the shares of the heat and of the medians. Tunnelling isn't calculated again for any figure in grains, with one isotope or without four-phonon scattering.", "The grains' walls are taken to scatter every phonon.", "The heat capacity and the diffusivity too are the vibrations' alone.", "The supercells' electrons are smeared by 0.2 eV, which weakens any anomaly that comes from the Fermi surface.", "Wavevectors q are in the reciprocal axes of the conventional cell.", "The values leave out spin–orbit coupling."], "caution": "Some of these results are doubtful; see the notes after them.", "structure": {"cell": {"a": 5.475, "b": 3.542, "c": 11.809, "beta": 90.08}, "sites": [["Ni", "2e", 0.002, 0.25, 0.3491], ["Pt", "2e", 0.5013, 0.25, 0.9006], ["Pt", "2e", 0.503, 0.25, 0.4035], ["Pt", "2e", 0.9995, 0.25, 0.841], ["Si", "2e", 0.306, 0.25, 0.7001], ["Si", "2e", 0.3152, 0.25, 0.217], ["Si", "2e", 0.82, 0.25, 0.0419], ["Si", "2e", 0.8422, 0.25, 0.5395]], "relaxed_in": "r²SCAN", "starting_structure": "an ordered model of a disordered alloy, made by putting other elements into a structure from the Materials Project or the Crystallography Open Database and relaxing it with the learned potential PET-OMat"}, "values": {"conductivity_W_per_m_K": 2.1, "conductivity_by_axis_W_per_m_K": {"a": 2.0, "b": 2.5, "c": 1.8}, "isotopically_pure_conductivity_W_per_m_K": 2.1, "conductivity_in_100_nm_grains_W_per_m_K": 1.7, "lattice_thermal_diffusivity_mm2_per_s": 0.74, "isochoric_heat_capacity_MJ_per_m3_K": 2.81, "heat_carriers": {"median_free_path_nm": 14, "median_speed_km_per_s": 2.2, "median_lifetime_ps": 5.3, "percent_of_heat_capacity_that_carries_half_the_heat": 0.81}, "frequency_below_which_heat_is_carried_cm-1": {"50%": 53, "90%": 141}, "percent_of_heat_by_frequency_cm-1": {"0 to 20": 5, "20 to 40": 30, "40 to 60": 21, "60 to 80": 17, "80 to 100": 7, "100 to 120": 6, "120 to 140": 3, "140 to 160": 4, "160 to 180": 3, "over 180": 4}, "percent_of_heat_by_branch": {"1": 21, "2": 20, "3": 18, "4": 4, "5": 4, "6": 4, "7 to 48": 28}, "modes_that_carry_the_most_heat": [{"branch": 3, "at": "q = (0, 0, 1/5)", "equivalent_wavevectors": 2, "frequency_cm-1": 29, "speed_km_per_s": 5.0, "lifetime_ps": 32, "percent_of_heat": 4.0}, {"branch": 1, "at": "q = (0, 1/13, 1/5)", "equivalent_wavevectors": 4, "frequency_cm-1": 24, "speed_km_per_s": 2.5, "lifetime_ps": 47, "percent_of_heat": 3.2}, {"branch": 3, "at": "q = (0, 1/13, 0)", "equivalent_wavevectors": 2, "frequency_cm-1": 34, "speed_km_per_s": 4.4, "lifetime_ps": 18, "percent_of_heat": 2.5}, {"branch": 3, "at": "q = (0, 1/13, 1/5)", "equivalent_wavevectors": 4, "frequency_cm-1": 45, "speed_km_per_s": 4.4, "lifetime_ps": 12, "percent_of_heat": 2.5}, {"branch": 2, "at": "q = (0, 0, 1/5)", "equivalent_wavevectors": 2, "frequency_cm-1": 18, "speed_km_per_s": 3.0, "lifetime_ps": 48, "percent_of_heat": 2.2}, {"branch": 2, "at": "q = (1/9, 0, 0)", "equivalent_wavevectors": 2, "frequency_cm-1": 21, "speed_km_per_s": 3.0, "lifetime_ps": 32, "percent_of_heat": 2.0}, {"branch": 3, "at": "q = (1/9, 0, 0)", "equivalent_wavevectors": 2, "frequency_cm-1": 35, "speed_km_per_s": 4.9, "lifetime_ps": 12, "percent_of_heat": 1.9}, {"branch": 2, "at": "q = (0, 1/13, 0)", "equivalent_wavevectors": 2, "frequency_cm-1": 21, "speed_km_per_s": 3.0, "lifetime_ps": 28, "percent_of_heat": 1.7}], "heat_capacity_weighted_anharmonic_linewidth_percent_of_frequency": 4.3, "cubic_forces_at_classical_thermal_displacements_percent_of_harmonic": 26, "four_phonon_percent_of_heat_carrying_phonons_scattering": 14, "tunnelling_percent_of_conductivity": 11}, "ground_state": {"method": "r²SCAN", "program": "dft", "energy_above_hull_meV_per_atom": 5, "magnetic_order": "none"}, "notes_on_the_results": {"notes": ["The conductivity would be 16% higher without four-phonon scattering, and 3% lower in the relaxation-time approximation.", "Our own correction for the longest sound waves, which phono3py's mesh samples poorly, gives 12% of the conductivity.", "At 600 K its phonons are strongly damped. Heat then also shifts their frequencies, which is left out, and can change the value by a third or more.", "A separate calculation of its harmonic spectrum, by frozen waves, found no imaginary mode at its own wavevectors."]}, "run_times": {"this_property": ["Drawing of randomly displaced supercells: 2 s on 4 vCPUs (AMD EPYC).", "r²SCAN single point, 90 runs: from 17 s (64 atoms, 18 k-points) to 93 s (80 atoms, 30 k-points) on 16 vCPUs, summing to 63 min.", "phono3py and FourPhonon, phonon Boltzmann transport with three-phonon scattering and randomly sampled four-phonon processes, after a fit of force constants to given forces (16 atoms, 585 three-phonon q-points): 6.6 min on 16 vCPUs (AMD EPYC).", "Together these used 19 vCPU-hours."]}}